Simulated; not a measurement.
{"formula": "Y3Pt2Zn3", "space_group": "P-62m", "property": "orbital make-up of the electronic states", "method": {"name": "r²SCAN, with Löwdin's projections of the states", "program": "our DFT code", "known_error": "In our tests on 61 crystals, our DFT code and VASP agreed within 0.05 eV on a centre and 1 point on a share nine times in ten, but another choice of orbitals often changes a share by 10 to 60% of itself, and typically moves a centre by 0.1 eV, or by 0.3 for an early metal's d and 0.7 for a metal's p."}, "notes": ["Our DFT code projects the states on free atoms' orbitals, made orthogonal by Löwdin's method, and our own script averages over energy, so counts and shares are approximate.", "A shell's centre is the mean energy of the middle 80% of its filled states, over all its element's atoms, and its marks are the means around their 10% and 90% points. Its count includes its share of the bonds, so a formally empty shell has one too.", "In our tests against measurement (in arXiv:1505.05245 and arXiv:2007.11150), r²SCAN put the d states of Zn and Cd 1.6 to 3.2 eV too high.", "Energies are from the Fermi level, and states are counted down to −12 eV, or −17 for Y 4d and Zn 3d. A shell may have gaps between its marks, so its centre is a mean and needn't be a level. Weight in a distant band can pull a mark far out, and the centre too.", "Densities of states are of both spins, and are converged to about 5%, except beside narrow peaks and in dips. Those at the Fermi level are averaged over about 0.1 eV, so beside a steep edge they take in its tail.", "The rest of the states lies in shells that aren't named, such as most elements' outer s, or in no orbital, as between the atoms. Most metals' empty p shells aren't projected on, so their neighbours' counts and shares take in part of that weight.", "The d shell of Y is wide enough to take in part of the neighbours' states, so its weight in the filled states and at the Fermi level can be too high.", "These states are calculated without spin–orbit coupling, which would split Pt 5d."], "structure": {"cell": {"a": 7.15, "c": 3.797}, "sites": [["Y", "3f", 0.4021, 0, 0], ["Pt", "2d", "1/3", "2/3", 0.5], ["Zn", "3g", 0.7706, 0, 0.5]], "relaxed_in": "r²SCAN", "starting_structure": "a guess, made by putting other elements into a known structure and scaling its cell"}, "values": {"filled_shells": {"Y 4d": {"electrons_per_atom": 2.3, "centre_eV": -2.52, "lower_mark_eV": -5.3, "upper_mark_eV": -0.3}, "Pt 5d": {"electrons_per_atom": 9.1, "centre_eV": -3.67, "lower_mark_eV": -4.6, "upper_mark_eV": -2.6}, "Zn 3d": {"electrons_per_atom": 10.0, "centre_eV": -7.31, "lower_mark_eV": -7.5, "upper_mark_eV": -7.1}}, "states_at_the_fermi_level_per_eV_per_atom": 0.61, "mean_states_per_eV_per_atom_in_ranges_from_the_fermi_level": {"−1.5 to 0 eV": 0.44, "−0.3 to 0 eV": 0.61, "0 to 0.3 eV": 0.65, "0 to 1.5 eV": 0.6}, "shares_at_the_fermi_level_percent": {"Y 4d": 58, "Pt 5d": 6, "the rest": 35}, "states_at_the_fermi_level_per_eV_per_atom_of_its_element": {"Y 4d": 0.95, "Pt 5d": 0.15, "Zn 3d": 0.006}}, "ground_state": {"method": "r²SCAN", "program": "our DFT code", "energy_above_hull_meV_per_atom": 96, "magnetic_order": "none"}, "notes_on_the_results": {"notes": ["Within 1.5 eV of the Fermi level the density of states, per eV and atom and averaged over about 0.1 eV, is highest (0.84) at −0.35 eV. Within 1.5 eV of the Fermi level it is lowest (0.22) at −0.95 eV."]}, "run_times": {"this_property": ["Our DFT code, r²SCAN single point with density of states, 2 runs (8 atoms, 2,057-point k-mesh for the density of states, spin-polarised): 57 s (324 k-points) and 80 s (1,134 k-points) on 16 vCPUs (AMD EPYC)."]}}